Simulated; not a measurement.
{"formula": "Fe2RhPd", "space_group": "P4/mmm", "property": "magnetic moments under pressure", "method": {"name": "r²SCAN, from cells of slightly less and more volume with the shape and atoms relaxed, at 0 K", "program": "dft", "known_error": "In our tests of r²SCAN on three strongly magnetic metals, the net moment's fall with pressure was within 12% of the measured one in two of them, but three times too small in YFe₂, and in 29 crystals whose d ln m/d ln V was 1 or more, another meta-GGA found no magnetic order in half, and typically differed by a factor of two in the rest."}, "notes": ["The remaining notes are on the crystal's structure and ground state.", "r²SCAN puts the magnetic metals Cr, Fe and Co too low in energy beside many of their compounds, so one that has been made can seem unstable, most of all where that element is among its competing phases.", "r²SCAN can give a metal moments that are too large, or that the real one lacks, and can choose the wrong order."], "caution": "The crystal's structure or ground state is in some doubt; see the notes after the results.", "values": {"log_moment_slope_with_log_volume": 0.33, "hydrostatic_bulk_modulus_GPa": 190}, "structure": {"cell": {"a": 4.003, "c": 3.402}, "sites": [["Fe", "2e", 0, 0.5, 0.5], ["Rh", "1a", 0, 0, 0], ["Pd", "1c", 0.5, 0.5, 0]], "relaxed_in": "r²SCAN", "starting_structure": "a calculated one from the Alexandria database"}, "ground_state": {"method": "r²SCAN", "program": "dft", "energy_above_hull_meV_per_atom": 67, "magnetic_order": "ferromagnetic"}, "notes_on_the_results": {"notes": ["With 2% less and more volume (steps of 0.02 in ln V), and the shape and atoms relaxed, in the same magnetic order, the pressure changes by +3.96 and −3.63 GPa, which is a bulk modulus of 190 GPa. Each 1% of volume changes a by 0.36% and c by 0.28%.", "The integral of the spin density's size, which is 2.13 μB per atom, changes by −0.70% when squeezed and by +0.63% when stretched, so d ln m/d ln V is 0.33. The net moment changes by −0.047 and +0.041 μB per formula unit.", "The remaining notes are on the crystal's structure and ground state.", "The ground state leaves out spin–orbit coupling, which is strong on Rh, and can change or remove the moments, and with them the order and any gap."]}, "run_times": {"this_property": ["r²SCAN relaxation in a fixed cell, 5 runs (4 atoms, 3,744 k-points, spin-polarised, 1 step): 8 to 30 s each on 16 vCPUs, summing to 96 s."]}}